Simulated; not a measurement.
{"formula": "Pt6Cu5B", "space_group": "Immm", "property": "electric field gradients and quadrupole couplings", "method": {"name": "r²SCAN", "program": "dft", "known_error": "These runs use's own PAW data, which differ from the ground state's."}, "notes": ["The gradients are for atoms at rest. Vzz is the tensor's principal value of largest size. A coupling is the size of eQVzz/h, for the isotope's tabulated quadrupole moment Q (Stone, IAEA, INDC(NDS)-0833, 2021). A site's number counts its element's sites in the structure's order.", "Spin–orbit coupling is left out, which can move the gradients at and beside Pt. In our tests it moved some heavy elements' by next to nothing, and Bi's in Bi₂Se₃ by over half."], "caution": "Some of these results are doubtful; see the notes after them.", "values": {"sites": {"Pt1": {"Vzz_1e21_V_per_m2": 5.25, "asymmetry": 0.95, "Vzz_axis": "along b"}, "Pt2": {"Vzz_1e21_V_per_m2": 3.35, "asymmetry": 0.23, "Vzz_axis": "towards a neighbouring B"}, "Cu1": {"Vzz_1e21_V_per_m2": -0.78, "asymmetry": 0.96, "isotope": "63Cu", "quadrupole_coupling_size_MHz": 4.14, "highest_NQR_line_MHz": 2.37}, "Cu2": {"Vzz_1e21_V_per_m2": -0.48, "asymmetry": 0.15, "isotope": "63Cu", "quadrupole_coupling_size_MHz": 2.53, "highest_NQR_line_MHz": 1.27}, "Cu3": {"Vzz_1e21_V_per_m2": -0.92, "asymmetry": 0.9, "isotope": "63Cu", "quadrupole_coupling_size_MHz": 4.88, "highest_NQR_line_MHz": 2.75}, "B": {"Vzz_1e21_V_per_m2": 0.73, "asymmetry": 0.37, "isotope": "11B", "quadrupole_coupling_size_MHz": 0.715, "highest_NQR_line_MHz": 0.366}}}, "structure": {"cell": {"a": 4.085, "b": 6.658, "c": 11.498}, "sites": [["Pt", "4g", 0, 0.2921, 0], ["Pt", "8l", 0, 0.2166, 0.3441], ["Cu", "2b", 0, 0.5, 0.5], ["Cu", "4i", 0, 0, 0.1508], ["Cu", "4j", 0.5, 0, 0.3016], ["B", "2c", 0.5, 0.5, 0]], "relaxed_in": "r²SCAN", "starting_structure": "a calculated one from the Alexandria database"}, "ground_state": {"method": "r²SCAN", "program": "dft", "energy_above_hull_meV_per_atom": 86, "magnetic_order": "none"}, "notes_on_the_results": {"notes": ["By Löwdin's projections in the DFT code, Pt1's d orbitals hold 9.05 electrons, and dxy + dx²−y² − (dxz + dyz)/2 − dz² is −0.10, with z along the axis of Vzz; Pt2's d orbitals hold 9.11 electrons, and dxy + dx²−y² − (dxz + dyz)/2 − dz² is +0.13, with z along the axis of Vzz. These counts move charge from anions to cations, so they compare only between sites with like neighbours, and to about 0.03 electron. A positive imbalance makes Vzz more positive, but uneven p orbitals, which aren't counted, often outweigh it.", "The gradient at Pt1 and Pt2 is what is left of large parts that cancel.", "At Cu1, Cu2, Cu3 and B, a coarser mesh of k-points may change the gradient by up to a quarter, or by 0.04 × 10²¹ V/m² where it is small.", "We haven't compared a gradient at Pt1 and Pt2 with measurement, so the known error doesn't cover it.", "Where the asymmetry is near 1, Vzz's sign and axis say little."]}, "run_times": {"this_property": ["r²SCAN single point with electric field gradients (12 atoms, 1,296 k-points): 2.3 min on 4 vCPUs (Intel Xeon).", "r²SCAN single point with electric field gradients on a coarser k-mesh as a check (12 atoms, 648 k-points): 75 s on 4 vCPUs (Intel Xeon).", "r²SCAN single point (12 atoms, 648 k-points): 9 s on 16 vCPUs (AMD EPYC).", "Together these used 17 vCPU-minutes."]}}